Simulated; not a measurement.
{"formula": "ScPaTe4", "space_group": "P2/m", "property": "refractive index and optical absorption", "method": {"name": "r²SCAN+rVV10 by independent particles, moved to HSE06's gap, without excitons, local fields, phonons or spin–orbit coupling", "program": "dft", "known_error": "In our tests on 54 crystals with direct gaps over 1.2 eV, it missed the refractive index measured below the gap by 3% on average, while Abbe numbers were about a quarter too high, and absorption near the edge was often only half the measured."}, "notes": ["Local fields would lower the index and the absorption most for light polarised perpendicular to its layers. In our tests on four layered semiconductors, that index less the one within the layers was 0.2 to 0.6 too high, so a large birefringence may be half the real one, and a small one many times too small or of the wrong sign. If p, d or f levels of Pa and Te form a band edge, spin–orbit coupling mixes them, which can brighten a weak or forbidden transition, though not one that parity forbids, and can shrink the spread between polarisations. r²SCAN+rVV10 misplaces the f levels of Pa, so the transitions from or to them are unreliable.", "The onsets share the error of HSE06's gap. In our three tests on gaps that end in an empty f level, HSE06 without spin–orbit coupling lay 0 to 1.1 eV above the measured optical gap.", "Coordinates of k are in the reciprocal axes of the conventional cell.", "The remaining notes are on the crystal's structure and ground state.", "Few compounds of Pa have been made, so a missing competing phase is likelier than usual.", "Without spin–orbit coupling, a narrow gap in r²SCAN+rVV10 of a compound of Sb, Te, Hg or Tl can be too wide as well as too narrow.", "With spin–orbit coupling a gap in r²SCAN+rVV10 is usually too narrow, so it needn't be nearer the real one than the gap without."], "caution": "Some of these results are doubtful; see the notes after them.", "values": {"refractive_index_at_long_wavelengths": 3.09, "electronic_permittivity": 9.56, "refractive_index_at_589_nm": 4.09, "refractive_index_at_589_nm_by_polarisation": {"at 4° from a": 3.5, "along b": 4.34, "nearly perpendicular to the ab plane": 4.39}, "birefringence_at_long_wavelengths": 0.427, "birefringence_at_589_nm": 0.894, "abbe_number": null, "onset_of_direct_absorption_at_1_per_μm_eV": 1.79, "onset_above_band_gap_eV": 0.31, "onset_of_direct_absorption_at_10_per_μm_eV": 2.1, "direct_absorption_at_589_nm_per_μm": 10, "efficiency_of_an_ideal_solar_cell_0.5_μm_thick_by_direct_absorption_percent": 22.0}, "structure": {"cell": {"a": 6.737, "b": 4.246, "c": 7.183, "beta": 90.28}, "sites": [["Sc", "1a", 0, 0, 0], ["Pa", "1f", 0, 0.5, 0.5], ["Te", "2m", 0.2608, 0, 0.673], ["Te", "2n", 0.2501, 0.5, 0.1618]], "relaxed_in": "r²SCAN+rVV10", "starting_structure": "a calculated one from the Alexandria database"}, "ground_state": {"method": "r²SCAN+rVV10", "program": "dft", "energy_above_hull_meV_per_atom": 26, "magnetic_order": "none"}, "notes_on_the_results": {"notes": ["Every transition is moved up by 0.67 eV, which makes the least direct gap 1.59 eV, as in HSE06. The band gap in HSE06 is 1.47 eV, and without phonons nothing is absorbed between the two.", "The transition across r²SCAN+rVV10's least direct gap, at a point near k = (0.04, 0, −0.45), is forbidden or nearly so: its Kane energy 2|p|²/m is under 0.01 eV. The first transition at that point whose mean Kane energy is 1 eV or more lies 1.68 eV higher.", "Some polarisation reaches 1 per μm at 1.77 eV, and at 1.93 eV all of them do, a spread of 0.16 eV. The first polarisation lies along b and the last nearly perpendicular to the bc plane, 90° apart.", "Up to 9 eV, the mean ε₂, smoothed by 0.1 eV, has peaks of 15 at 3.2 eV, 8.0 at 5.4 eV and 6.7 at 7.4 eV.", "Light of 589 nm lies above the direct gap, so the index there is the real part of a complex one, which we haven't tested and which can change fast with the wavelength. The mean index rises by 0.5219 from 656 to 486 nm, for an Abbe number of 5.9, which doesn't count, since the crystal absorbs at or near those wavelengths.", "Sunlight (AM1.5G) offers 30.0 mA/cm² above the band gap of 1.47 eV, of which a film 500 nm thick on a mirror, with no reflection at its front, absorbs 20.5 by direct transitions. With only the radiative loss of a perfect absorber with that gap, a film's efficiency would be 22.0%.", "Spin–orbit coupling, which is left out, narrows the least direct gap by 0.13 eV, and may move the onsets by as much."]}, "run_times": {"this_property": ["HSE06 single point with band energies (6 atoms, 80 k-points, bands at 8 k-points): 2.5 min on 16 vCPUs (Intel Xeon).", "r²SCAN+rVV10 single point with independent-particle optics (6 atoms, 168 k-points, 84-point k-mesh for the optics, 97 bands, k·p interpolation between the k-points): 88 s on 4 vCPUs (Intel Xeon).", "r²SCAN+rVV10 single point with independent-particle optics (6 atoms, 168 k-points, 1 k-point for the optics, 28 empty bands): 50 s on 4 vCPUs (Intel Xeon).", "Together these used 49 vCPU-minutes."]}}